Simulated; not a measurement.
{"formula": "Sr3Ag4Ga4", "space_group": "Immm", "property": "Bader charges", "method": {"name": "r²SCAN, with Bader's analysis of the density", "program": "our DFT code", "known_error": "In our tests on over 100 crystals, our DFT code's and VASP's mean charges of an element differed by 0.01 e in the median, and by about 0.3 e at most, in perchlorates, where our DFT code's match a calculation with all the electrons."}, "notes": ["Sites are numbered by element in the order of the structure's list, and are given only where an element's atoms differ by 0.05 e or more.", "A Bader charge is not an oxidation state: in a salt it's usually smaller, and in an alloy it also counts how the atoms share the space.", "Our own script averages the atoms' charges, and gives any maximum of the density on a bond between two like atoms of a non-metal or metalloid to those atoms.", "Electrons between the atoms, as in an electride, count as an atom's unless the density has a maximum there."], "caution": "The crystal's structure or ground state is in some doubt; see the notes after the results.", "structure": {"cell": {"a": 4.443, "b": 4.581, "c": 26.226}, "sites": [["Sr", "2a", 0, 0, 0], ["Sr", "4j", 0.5, 0, 0.3518], ["Ag", "4i", 0, 0, 0.2497], ["Ag", "4j", 0.5, 0, 0.0978], ["Ga", "4i", 0, 0, 0.4516], ["Ga", "4j", 0.5, 0, 0.1979]], "relaxed_in": "r²SCAN", "starting_structure": "a calculated one from the Alexandria database"}, "values": {"mean_charges_e": {"Sr": 1.4, "Ag": -0.69, "Ga": -0.36}, "charges_of_unlike_sites_e": {"Ag1": -0.55, "Ag2": -0.83, "Ga1": -0.6, "Ga2": -0.13}, "mean_basin_volumes_Å3": {"Sr": 20.4, "Ag": 26.8, "Ga": 24.7}}, "ground_state": {"method": "r²SCAN", "program": "our DFT code", "energy_above_hull_meV_per_atom": 54, "magnetic_order": "antiferromagnetic"}, "notes_on_the_results": {"notes": ["The remaining notes are on the crystal's structure and ground state.", "Only some starts reach its moments, and DFT often gives such a metal moments that the real one lacks, so this one's may not be real."]}, "run_times": {"this_property": ["Our DFT code, r²SCAN single point with Bader charges, 2 runs (22 atoms, 200 k-points, spin-polarised): 2.8 to 3.4 min each on 16 vCPUs (AMD EPYC)."]}}